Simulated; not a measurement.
{"property": "core-level binding energies and their shifts (XPS)", "surface": "amorphous InGaZnO₄ with 6.9 OH per nm²", "species": "What this step leaves on the surface.", "step": "First ligand exchange, on amorphous InGaZnO₄ with 6.9 OH per nm²: Si(OEt)₄ binds at O–H and loses OEt as EtOH", "equation": "O–H* + Si(OEt)₄ → O–Si(OEt)₃* + EtOH", "notation": "A star marks what is bound to the surface. OEt is ethoxo.", "molecules": ["Si(OEt)₄, tetraethoxysilane (TEOS)", "EtOH, ethanol"], "structure_from": "r²SCAN+rVV10 in our DFT code relaxed it, after a search with a learned potential. In that functional the step's energy is -1.16 eV, where a negative one is downhill. That doesn't show that the step occurs, and the product may have lower forms.", "series": ["Core levels after a step on several surfaces: Si(OEt)₄ binds at X–H and loses OEt as EtOH, changing the surface", "Core levels after a step on amorphous InGaZnO₄ with 6.9 OH per nm²: SiL₄ binds at O–H and loses L as HL, changing the ligand L", "Core levels after a step on amorphous InGaZnO₄ with 6.9 OH per nm²: Si(OEt)₄ loses one OEt after another, the first as it arrives from the gas, changing the number of ligands already lost"], "slab": "The slab was cut from a glass that the learned potential PET-MAD-S 1.6 quenched from the melt, and that r²SCAN+rVV10 relaxed to zero stress. Its lower part is held, and carries three split water molecules. That potential placed the water, and annealed the slab, and r²SCAN+rVV10 then chose among several forms. Here its cell has 58 O, 12 Zn, 12 In, 12 Ga, 28 H, Si and 6 C in all, on 1.16 nm², which makes 0.86 of the added species per nm². This is one patch of 1.2 nm² of one glass, whose sites differ from each other and from other patches'. The clean face is metastable, as a rearranged form of a slab of 105 atoms lies about 0.4 eV lower in r²SCAN+rVV10.", "definition": "A binding energy is the energy that takes one electron out of that atom's core shell, with the other electrons relaxed and the nuclei held, as in the main line of an X-ray photoelectron spectrum (XPS). It counts from the clean face's vacuum level, with the substrate's own lines held where they are on the clean face, as spectra are aligned in practice. A measured spectrum counts from the sample's Fermi level, and so lies several eV lower, so it's the distances between the lines here, the substrate's included, that compare with one. A shift is this line less the other, so that a positive one is a higher binding energy. Its initial-state part is the change in the depth of the shell's Kohn–Sham level without a hole, and its final-state part is the rest, which is negative where the hole is better screened. Satellites, multiplets and vibrations are left out.", "method": "Plane-wave PAW DFT in VASP 6.6.1, in r²SCAN, HSE06 and PBEsol, all on that one structure, with a cutoff of 450 eV, real-space projectors, Gaussian smearing of 0.05 eV, the Γ point, and the Coulomb kernel cut off across the vacuum. The PAW files are O, Zn, In_d, Ga_d, H, Si_GW and C. Each energy is the difference of two self-consistent total energies, with and without the hole (ΔSCF). The hole is spherical and has no spin, and the rest of the core is frozen. The runs have no spin. The electron leaves the slab. Our own classical correction turns the thin slab, with a hole in every cell, into a thick solid with one hole. It treats the hole as a charge in a layered dielectric (after Komsa and Pasquarello, Phys. Rev. Lett. 110, 095505, 2013), whose permittivity is the slab's own answer to a field in r²SCAN. With a hole the bands' fillings are held, with few or no empty bands, so VASP's warnings of too few bands and of their order are expected. The energy is minimised until a step gains under 3 meV, or for at most 16 steps (twice, if those still gain over 30), in PBEsol from the ground state's orbitals, and then in each other functional from the last one's. That aims at the state which grows out of the ground state, though where the hole pulls an empty level down, electrons can drift into it. Charges are Bader's, from critic2, and count the hole's own. They're only a rough guide to a shift, since a hole makes its atom's basin swell, and the border between two atoms of one element moves easily. So a species' gain of Bader electrons overstates what the hole draws from the slab, most of all where its atom is bonded to the surface. A bond here is a distance within about 0.4 Å of the sum of two covalent radii. For H that is 0.3 Å, so a line's fragment may be named without an H that bridges to the surface.", "scale": "The calculation gives only differences, so each functional is made to match one measured line of each element, which no shift depends on: Si 2p3/2 at 107.1 eV in SiH4 gas (our estimate from the 107.3 eV that Ozaki et al., 2016 give for Si 2p, which we take for the doublet's centre); O 1s at 539.9 eV in H2O gas (as given by Ozaki et al., 2016); C 1s at 290.84 eV in CH4 gas (as given by Wang and Chong, 2025); Ga 2p3/2 at 1116.4 eV from the Fermi level in gallium (as given by the X-Ray Data Booklet), with HSE06 made to match r²SCAN on GaMe3 gas instead; In 3d5/2 at 443.9 eV from the Fermi level in indium (as given by the X-Ray Data Booklet), with HSE06 made to match r²SCAN on InMe3 gas instead; Zn 2p3/2 at 1021.8 eV from the Fermi level in zinc (as given by the X-Ray Data Booklet), with HSE06 made to match r²SCAN on ZnMe2 gas instead. ", "known_errors": "Our lab check was on OH, water and small molecules on oxides, half of them on TiO₂. r²SCAN missed 14 measured shifts between two lines of one element in one sample by 0.30 eV on average, or 11% of their mean size (HSE06 by 0.31 eV and PBEsol by 0.29 eV), and by 1.1 at most, and had the right sign in 14 of the 14 of 0.2 eV or more. It missed 4 distances between lines of unlike elements by 0.34 eV on average, or 0.16% (HSE06 by 0.26 eV and PBEsol by 0.53 eV), and by 0.5 at most. That met our own marks. It had no case like this one, with such a species on this sort of substrate, so these values' errors may be larger. The scale of Ga, In and Zn is set in a metallic crystal, and carries over to other materials less well. On such scales r²SCAN's binding energies of gases were off from measurements by -0.1 to +0.1 eV for Sn, -1.2 to -0.3 eV for Ti, -1.1 to -0.3 eV for Cr, +0.3 to +0.4 eV for Fe and +0.2 to +0.9 eV for Co (at most 0.3%), and no other element was tested. A distance between such a line and another element's has that error too, and shifts between like compounds should be surer. On the molecules by which we chose the PAW files, r²SCAN's shifts differed on average from those of all-electron PySCF, whose whole core relaxes, by 0.18 eV for Si (7%; 6 molecules; 0.11 eV in the final-state part alone), 0.03 eV for O (2%; 8 molecules; 0.05 eV in the final-state part alone), 0.05 eV for C (1%; 10 molecules; 0.03 eV in the final-state part alone), 0.04 eV for Ga (2%; 4 molecules; 0.29 eV in the final-state part alone), 0.04 eV for In (2%; 3 molecules; 0.08 eV in the final-state part alone) and 0.14 eV for Zn (6%; 3 molecules; 0.29 eV in the final-state part alone). In tests on a few insulators and semiconductors, a line moved by 0.03 eV on average and 0.16 at most with the holes twice as far apart, at the same coverage (21 holes, in PBEsol); by 0.03 eV on average and 0.10 at most with a thicker slab (9 holes, in PBEsol); by 0.01 eV on average and 0.08 at most with a finer k-mesh (15 holes, in PBEsol); by 0.03 eV on average and 0.13 at most with a cutoff of 600 eV and exact projectors (9 holes, in r²SCAN). Between our thin slabs of one compound, the distance of the substrate's own lines from each other varies by up to about 0.4 eV (0.7 in SrTiO₃). No shift of a surface species from a free molecule was checked against measurements, and such a one also has the error of the face's vacuum level. The lines are for this coverage, and include the field of the species in the other cells. In three PBEsol tests outside metals, a quarter of the coverage moved a line by 0.14 to 0.37 eV, or 14 to 27% of the species' change to the vacuum level. A line also depends on its structure: bonds 0.02 Å shorter moved one molecule's Hf 4f by 0.22 eV.", "substrate": {"about": "Its own lines are of a hole on one atom near the clean slab's middle, which is only 5 Å under its outermost atoms, moved by their initial-state shifts to the mean of that element's atoms there.", "binding_energy_eV": {"In 3d5/2": {"r²SCAN": 448.97, "HSE06": 449.05, "PBEsol": 448.82}, "Ga 2p3/2": {"r²SCAN": 1121.72, "HSE06": 1121.84, "PBEsol": 1121.49}, "Zn 2p3/2": {"r²SCAN": 1025.85, "HSE06": 1025.97, "PBEsol": 1025.75}, "O 1s": {"r²SCAN": 534.55, "HSE06": 534.54, "PBEsol": 534.64}}, "standard_deviation_of_those_atoms'_levels_in_r²SCAN_eV": {"In": 0.35, "Ga": 0.36, "Zn": 0.21, "O": 0.43}, "electronic_permittivity_in_the_slab's_middle_in_r²SCAN": 4.0, "change_of_the_vacuum_level_from_the_clean_face's_in_r²SCAN_eV": -0.1}, "lines": [{"line": "Si 2p3/2", "atom": "Si1", "which_is": "Si in C6H15O3Si, bonded to 3 O, and to O of the surface", "atoms_like_it_with_itself": 1, "bond_lengths_ang": {"O": [1.62, 1.64, 1.64], "surface O": [1.6]}, "height_over_the_clean_face's_outermost_heavy_atom_ang": 1.0, "binding_energy_eV": {"r²SCAN": 106.84, "HSE06": 106.9, "PBEsol": 106.63}, "shifts": [{"from": "free Si(OEt)4's Si bonded to 4 O", "eV": {"r²SCAN": -0.67, "HSE06": -0.65, "PBEsol": -0.73}, "initial-state_part_in_r²SCAN_eV": 0.23, "final-state_part_in_r²SCAN_eV": -0.9}], "in_r²SCAN": {"bader_charge_without_and_with_the_hole_e": [3.19, 3.42], "species'_gain_of_bader_electrons_with_the_hole": 0.25, "correction_for_the_hole's_images_already_included_eV": 3.06}}, {"line": "O 1s", "atom": "O2", "which_is": "O in C6H15O3Si, bonded to C and Si", "atoms_like_it_with_itself": 1, "bond_lengths_ang": {"C": [1.44], "Si": [1.62]}, "height_over_the_clean_face's_outermost_heavy_atom_ang": 1.8, "binding_energy_eV": {"r²SCAN": 536.83, "HSE06": 536.84, "PBEsol": 536.86}, "shifts": [{"from": "the substrate's own line", "eV": {"r²SCAN": 2.28, "HSE06": 2.31, "PBEsol": 2.22}, "initial-state_part_in_r²SCAN_eV": 0.48, "final-state_part_in_r²SCAN_eV": 1.8}, {"from": "free Si(OEt)4's O bonded to C and Si", "eV": {"r²SCAN": -0.73, "HSE06": -0.7, "PBEsol": -0.8}, "initial-state_part_in_r²SCAN_eV": 0.09, "final-state_part_in_r²SCAN_eV": -0.82}], "in_r²SCAN": {"bader_charge_without_and_with_the_hole_e": [-1.39, -0.77], "species'_gain_of_bader_electrons_with_the_hole": 0.1, "correction_for_the_hole's_images_already_included_eV": 3.13}}, {"line": "O 1s", "atom": "O3", "which_is": "O in C6H15O3Si, bonded to C and Si", "atoms_like_it_with_itself": 2, "bond_lengths_ang": {"C": [1.43], "Si": [1.64]}, "hydrogen_bonds": ["accepted from O, 2.01 Å from the H"], "height_over_the_clean_face's_outermost_heavy_atom_ang": 1.5, "binding_energy_eV": {"r²SCAN": 537.13, "HSE06": 537.14, "PBEsol": 537.18}, "shifts": [{"from": "the substrate's own line", "eV": {"r²SCAN": 2.58, "HSE06": 2.61, "PBEsol": 2.54}, "initial-state_part_in_r²SCAN_eV": 0.85, "final-state_part_in_r²SCAN_eV": 1.73}, {"from": "free Si(OEt)4's O bonded to C and Si", "eV": {"r²SCAN": -0.43, "HSE06": -0.4, "PBEsol": -0.48}, "initial-state_part_in_r²SCAN_eV": 0.47, "final-state_part_in_r²SCAN_eV": -0.9}], "in_r²SCAN": {"bader_charge_without_and_with_the_hole_e": [-1.38, -0.78], "species'_gain_of_bader_electrons_with_the_hole": 0.12, "range_of_the_like_atoms'_initial-state_shifts_from_this_one_eV": [0.0, 0.11], "correction_for_the_hole's_images_already_included_eV": 3.1}}, {"line": "C 1s", "atom": "C4", "which_is": "C in C6H15O3Si, bonded to 2 H, O and C", "atoms_like_it_with_itself": 1, "bond_lengths_ang": {"H": [1.09, 1.09], "O": [1.44], "C": [1.52]}, "height_over_the_clean_face's_outermost_heavy_atom_ang": 1.3, "binding_energy_eV": {"r²SCAN": 291.08, "HSE06": 291.17, "PBEsol": 290.99}, "shifts": [{"from": "free Si(OEt)4's C bonded to 2 H, O and C", "eV": {"r²SCAN": -0.92, "HSE06": -0.87, "PBEsol": -1.0}, "initial-state_part_in_r²SCAN_eV": -0.04, "final-state_part_in_r²SCAN_eV": -0.88}], "in_r²SCAN": {"bader_charge_without_and_with_the_hole_e": [0.52, -0.56], "species'_gain_of_bader_electrons_with_the_hole": 0.07, "correction_for_the_hole's_images_already_included_eV": 3.1}}, {"line": "C 1s", "atom": "C5", "which_is": "C in C6H15O3Si, bonded to 2 H, O and C", "atoms_like_it_with_itself": 2, "bond_lengths_ang": {"H": [1.09, 1.09], "O": [1.44], "C": [1.51]}, "height_over_the_clean_face's_outermost_heavy_atom_ang": 2.6, "binding_energy_eV": {"r²SCAN": 291.53, "HSE06": 291.61, "PBEsol": 291.44}, "shifts": [{"from": "free Si(OEt)4's C bonded to 2 H, O and C", "eV": {"r²SCAN": -0.46, "HSE06": -0.43, "PBEsol": -0.54}, "initial-state_part_in_r²SCAN_eV": 0.37, "final-state_part_in_r²SCAN_eV": -0.83}], "in_r²SCAN": {"bader_charge_without_and_with_the_hole_e": [0.49, -0.57], "species'_gain_of_bader_electrons_with_the_hole": 0.1, "range_of_the_like_atoms'_initial-state_shifts_from_this_one_eV": [0.0, 0.1], "correction_for_the_hole's_images_already_included_eV": 3.29}}, {"line": "C 1s", "atom": "C6", "which_is": "C in C6H15O3Si, bonded to 3 H and C", "atoms_like_it_with_itself": 3, "bond_lengths_ang": {"H": [1.09, 1.09, 1.09], "C": [1.51]}, "height_over_the_clean_face's_outermost_heavy_atom_ang": 2.7, "binding_energy_eV": {"r²SCAN": 289.72, "HSE06": 289.77, "PBEsol": 289.65}, "shifts": [{"from": "free Si(OEt)4's C bonded to 3 H and C", "eV": {"r²SCAN": -0.71, "HSE06": -0.68, "PBEsol": -0.79}, "initial-state_part_in_r²SCAN_eV": 0.1, "final-state_part_in_r²SCAN_eV": -0.81}], "in_r²SCAN": {"bader_charge_without_and_with_the_hole_e": [0.03, -1.09], "species'_gain_of_bader_electrons_with_the_hole": 0.08, "range_of_the_like_atoms'_initial-state_shifts_from_this_one_eV": [-0.14, 0.27], "correction_for_the_hole's_images_already_included_eV": 3.3}}, {"line": "O 1s", "atom": "O7", "which_is": "surface O bonded to Ga, and to Si of the species", "atoms_like_it_with_itself": 1, "bond_lengths_ang": {"Ga": [1.82], "species Si": [1.6]}, "height_over_the_clean_face's_outermost_heavy_atom_ang": -0.6, "binding_energy_eV": {"r²SCAN": 535.86, "HSE06": 535.85, "PBEsol": 535.87}, "shifts": [{"from": "the substrate's own line", "eV": {"r²SCAN": 1.31, "HSE06": 1.32, "PBEsol": 1.23}, "initial-state_part_in_r²SCAN_eV": 0.15, "final-state_part_in_r²SCAN_eV": 1.16}], "in_r²SCAN": {"bader_charge_without_and_with_the_hole_e": [-1.49, -0.85], "correction_for_the_hole's_images_already_included_eV": 2.91}}], "agreement_of_the_functionals": {"shifts_whose_sign_they_agree_on": 9, "shifts_whose_sign_they_disagree_on": 0, "their_mean_span": "0.10 eV, or 9% of the shifts' mean size"}, "clean_face's_top_atoms'_binding_energies_in_r²SCAN_eV": ["O bonded to H, Ga and In, 2.7 Å deep: 535.99", "O bonded to H, Ga and In, 0.3 Å deep: 537.20", "O bonded to H and Ga, 0.0 Å deep: 536.09", "O bonded to H and Ga, 0.4 Å deep: 536.46", "O bonded to H and 2 Zn, 1.8 Å deep: 536.45", "O bonded to H, In and Zn, 0.5 Å deep: 535.83"], "structure": {"about": "In Å, with z along the outward normal. The atoms with lines are numbered, and the rest of the species and the slab's nearest atoms follow.", "cell_ang": [[10.829, 0.0, 0.0], [0.318, 10.751, 0.0], [0.0, 0.0, 26.0]], "atoms": ["Si1 0.00 0.00 0.00", "O2 -0.82 1.13 0.83", "O3 -0.51 -1.46 0.54", "C4 -1.03 2.46 0.31", "C5 2.11 -0.22 1.66", "C6 2.93 -1.49 1.70", "O7 -0.21 0.19 -1.57", "C 0.27 3.19 0.03", "H 0.82 2.72 -0.79", "H 0.91 3.20 0.92", "H 0.07 4.22 -0.26", "H -1.64 2.40 -0.59", "H -1.61 2.98 1.08", "O 1.61 0.01 0.32", "H 2.31 -2.35 1.46", "H 3.75 -1.44 0.97", "H 3.36 -1.62 2.69", "H 1.28 -0.26 2.36", "H 2.72 0.65 1.92", "C -2.06 -2.95 -0.59", "C -1.89 -1.85 0.44", "H -1.46 -3.82 -0.32", "H -3.12 -3.24 -0.65", "H -1.74 -2.61 -1.58", "H -2.51 -0.99 0.20", "H -2.20 -2.21 1.43", "Ga 0.96 0.01 -2.95", "H 3.10 0.73 -0.55", "H 0.69 -2.81 -0.33", "H -2.40 -5.20 -1.68", "H -2.58 -0.28 -1.97", "O 5.73 -4.92 -1.30", "O 1.21 -3.49 -0.79", "O 4.30 -2.51 -1.53", "O -3.10 -0.46 -2.75", "O 3.88 0.89 -1.11", "O 6.50 2.23 -1.48", "O -0.04 -0.72 -4.31", "O -2.44 -5.99 -2.22", "H 6.66 -1.91 -3.19", "H 5.21 -4.90 -0.50", "O 1.74 1.58 -3.49", "O 2.27 -1.26 -2.81", "O 0.88 4.50 -3.48", "Zn 4.20 -0.74 -2.18", "Zn -1.94 -0.56 -4.35", "Ga 2.46 -2.85 -1.88", "Zn 3.51 1.88 -2.74", "O 6.15 -2.61 -3.64", "Ga 5.00 -3.82 -2.75"]}, "run_times": ["the ground state of a slab in VASP, in PBEsol and then r²SCAN and then HSE06, with its answer to a field (129 atoms): 2,948 s on 16 vCPUs (AMD EPYC).", "a core hole of a slab in VASP, in PBEsol and then r²SCAN and then HSE06, 7 runs (129 atoms): 1,112 to 1,849 s each on 16 vCPUs (AMD EPYC)."]}